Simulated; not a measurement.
{"formula": "MoO3", "space_group": "P2_1/c", "property": "core-level shift in X-ray photoemission", "of": {"line": "Mo 3d", "reference": "molybdenum, in space group 229"}, "method": {"name": "r²SCAN without spin–orbit coupling, with a core electron taken out of one atom in a supercell of 64 atoms, and the valence electrons relaxed (ΔSCF). Our own script subtracts the reference crystal's result", "program": "VASP 6.6.1, with our DFT code and pydefect 0.10.1 for a charged supercell's images", "known_error": "In our tests on 16 lines of oxides with a gap, 11 shifts were 0.4 to 1.5 eV above the measured ones, by 1.1 on average, and the others, which were Ti's and those of the narrow-gap Bi₂O₂Se, were up to 0.8 below them."}, "notes": ["The hole leaves the supercell charged. The screening part includes a correction of +0.41 eV for its periodic images, with the electrons' permittivity of 4.5 to 6.9 that our DFT code gives in r²SCAN.", "Counted from the valence band's top, as the known error's measurements of such crystals are too, a shift tells as much of that top as of the atom's charge. Counted from the Fermi level, as most spectra are, the line would lie higher by up to that top's real distance from the conduction band. The top is r²SCAN's, whose error differs between kinds of state, so a small shift between two crystals with unlike tops may be the functional's.", "The sites of Mo are numbered as the structure lists them, and a value without a site is the mean over its atoms.", "A positive shift is a higher binding energy than the reference's. The initial-state part is from the level's depth in the ground state, and the screening part is positive where the hole is screened less well than in the reference. Satellites, vibrations and surfaces are left out.", "The level's depth is from the crystal's own cell, and the screening part from two runs of the supercell with the same settings, with the hole and without. There the hole's atom is a species of its own, and the others may have softer PAW files.", "The reference was calculated at its measured structure.", "The remaining notes are on the crystal's structure and ground state.", "The gap in r²SCAN is typically 20 to 30% too narrow, by our tests."], "structure": {"cell": {"a": 7.192, "b": 7.62, "c": 10.526, "beta": 131.97}, "sites": [["Mo", "4e", 0.0389, 0.0436, 0.2871], ["Mo", "4e", 0.4589, 0.5349, 0.7083], ["O", "4e", 0.0221, 0.239, 0.7294], ["O", "4e", 0.2073, 0.0139, 0.9976], ["O", "4e", 0.2136, 0.0538, 0.5039], ["O", "4e", 0.284, 0.5351, 0.2835], ["O", "4e", 0.2864, 0.5357, 0.7883], ["O", "4e", 0.4894, 0.739, 0.2071]], "relaxed_in": "r²SCAN", "starting_structure": "a calculated one from the Materials Project"}, "values": {"binding_energy_from_the_valence_band_top_eV": 230.13, "binding_energy_shift_eV": 2.23, "initial_state_part_eV": 0.69, "screening_part_eV": 1.54, "binding_energy_from_the_valence_band_top_by_site_eV": {"Mo1": 230.13, "Mo2": 230.13}, "binding_energy_shift_by_site_eV": {"Mo1": 2.23, "Mo2": 2.23}, "initial_state_part_by_site_eV": {"Mo1": 0.69, "Mo2": 0.69}, "screening_part_by_site_eV": {"Mo1": 1.53, "Mo2": 1.54}, "counted_from": "the valence band's top", "reference_counted_from": "the Fermi level"}, "ground_state": {"method": "r²SCAN", "program": "our DFT code", "energy_above_hull_meV_per_atom": 0, "magnetic_order": "none"}, "run_times": {"this_property": ["Our DFT code, r²SCAN DFPT permittivity and Born charges with their ground state (32 atoms, 48 k-points, 48-point k-mesh for the density and further k-points of its own for the field's response): 76 s on 16 vCPUs (AMD EPYC).", "pydefect, image-charge correction: 2 s on 4 vCPUs (AMD EPYC).", "Its runs, timed or not, include those on its reference."]}}